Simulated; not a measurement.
{"formula": "Ag5VS4F2", "space_group": "Amm2", "property": "spontaneous polarisation and its reversal", "method": {"name": "r²SCAN, with a search for a non-polar structure from which the Berry phase could be followed, at 0 K", "program": "The DFT code, with our own scripts for that search", "known_error": "The error of these figures isn't known, since our tests against measurement counted no such run."}, "notes": ["Of three far references that were found, DFT was given only the one that a learned potential, PET-OMat, chose after relaxing each itself. No value here is the potential's.", "References were sought only in the crystal's primitive cell. An antipolar order that needs a larger cell wasn't tried, and could lie far lower, even below the crystal.", "The search can miss a real ferroelectric, as in our tests it did NaNO₂, which reverses by turning its groups.", "The remaining notes are on the crystal's structure and ground state.", "r²SCAN puts Cu's and Ag's filled d levels too high, so such a compound's gap is typically 0.6 to 1.1 eV too narrow, and can close."], "caution": "Some of these results are doubtful; see the notes after them.", "structure": {"cell": {"a": 6.913, "b": 11.184, "c": 5.92}, "sites": [["Ag", "2a", 0, 0, 0], ["Ag", "8f", 0.2535, 0.1921, 0.4691], ["V", "2b", 0.5, 0, 0.9067], ["S", "4c", 0.2475, 0, 0.6884], ["S", "4e", 0.5, 0.1558, 0.125], ["F", "4d", 0, 0.186, 0.1928]], "relaxed_in": "r²SCAN", "starting_structure": "a calculated one, made by putting other elements into a structure from the Materials Project or the Crystallography Open Database and relaxing it with the learned potential PET-OMat"}, "values": {"spontaneous_polarisation_μC_per_cm2": null, "switching_barrier_upper_bound_meV_per_atom": null, "polar_well_depth_upper_bound_meV_per_atom": null, "ideal_switching_field_upper_bound_MV_per_cm": null}, "ground_state": {"method": "r²SCAN", "program": "dft", "energy_above_hull_meV_per_atom": 197, "magnetic_order": "none"}, "notes_on_the_results": {"notes": ["Those differ slightly, which adds to the error of any difference between the runs, and can by itself fail a check.", "This run failed a check, so its figures are only in these notes, as calculated, and aren't given as values. The non-polar structure that was found is so distant that, without a firm path to it, it says little of the polar well.", "No polarisation or barrier is given. The reference is a non-polar structure halfway to the reversed crystal, but it has no gap, or one under 0.15 eV, in r²SCAN (whose gaps are usually too narrow). Each atom is taken straight to a nearby place of its kind in the reversed copy, so routes on which a group turns far, and most on which layers slide, aren't tried.", "Relaxed with its symmetry held, the reference has space group Cmmm, and came out 321 meV per atom above the crystal.", "With its own axes and origin, it has a = 5.438 Å, b = 9.675 Å and c = 8.031 Å, with Ag at 2a (0, 0, 0), Ag at 8m (0.25, 0.25, 0.2576), V at 2c (0.5, 0, 0.5), S at 4j (0, 0.1126, 0.5), S at 4l (0, 0.5, 0.2258) and F at 4i (0, 0.2195, 0).", "The reference lies so high that it says little of how firmly the crystal is polar, and no depth is given for the polar well.", "The search found only far references, which take a large shear, or a shift of over 1.2 Å for some atom or 0.56 Å as a root mean square. A real crystal may well not switch by so long a route."]}, "run_times": {"this_property": ["The learned potential PET-OMat, screening of polarisation-switching paths (12 atoms, 3 paths): 22 s on 4 vCPUs (AMD EPYC).", "r²SCAN relaxation, 3 runs (12 atoms): from 18 s (480 k-points, 2 steps) to 31 s (96 k-points, 10 steps) on 16 vCPUs (Intel Xeon), summing to 72 s.", "r²SCAN single point with band energies (12 atoms, 245 k-points, bands at 189 k-points): 13 s on 16 vCPUs (Intel Xeon).", "r²SCAN single point with band energies (12 atoms, 245 k-points, bands at 25 k-points): 14 s on 4 vCPUs (AMD EPYC).", "r²SCAN single point with Berry-phase polarisation, 2 runs (12 atoms, 245 k-points): 47 s to 1.7 min each on 4 vCPUs.", "r²SCAN single point with Berry-phase polarisation, 2 runs (12 atoms, 245 k-points): 21 s each on 4 vCPUs (AMD EPYC).", "r²SCAN single point with Berry-phase polarisation, stopped by an error, 2 runs (12 atoms, 245 k-points): 27 s each on 16 vCPUs (Intel Xeon).", "Together these used 52 vCPU-minutes."]}}